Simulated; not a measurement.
{"formula": "HfO2", "space_group": "P4_2/nmc", "property": "a dopant's or impurity's charge states, levels and formation energy", "of": {"defect": "Ru on Hf's site"}, "series": ["Guests on Hf's site in HfO2 (P4_2/nmc)", "Ru on Hf's site in different crystals"], "results": {"r²SCAN": {"method": {"name": "r²SCAN supercell at one k-point, searched from several starting structures in PBEsol, corrected for its size, and set against HSE06's band edges", "program": "VASP 6.6.1 for the supercells and the alignment of the band edges, and our DFT code for the host's permittivities, gap in HSE06 and competing phases, with our own scripts for the search, the relaxations and the size correction", "known_error": "As it's run here, against 33 measured levels of 4d and 5d metals on a site (21 in Si or Ge), this method was 0.18 eV off on average, or 14% of the gap (35% at worst), and mostly too high, where guessing mid-gap is 26% off. Any that it didn't find in the gap (5) count as at its edge. That passed our mark. The tests of the method as it's run here weren't blind: the calculation, and our rules for which values count, were refined after results on those cases had been seen, though nothing was fitted to them. Formation energies were checked only for 8 interstitial 3d metals in Si, and were 0.43 eV (16%) from measured ones on average, and mostly too low.", "formation_energies": "They are VASP's, and aren't shifted to our DFT code's, since no repeat in that code gave one. Only one of the host's elements is set by our DFT code's formation energy of the host. VASP's PAW files here are lighter, and on 247 binary compounds such files' formation energies differed from our DFT code's by 2% on average, but by up to 0.6 eV an ion in oxides."}, "values": {"stable_charges": null, "transition_levels": null, "formation_energy_with_fermi_level_at_valence_band_top_eV": null, "formation_energy_with_fermi_level_in_mid_gap_eV": null}}, "HSE06": {"method": {"name": "HSE06 supercell at one k-point, with the atoms relaxed from where r²SCAN left them after a search in PBEsol, and also from where the other hybrid did, and corrected for its size", "program": "Our DFT code, after the semilocal runs in VASP 6.6.1, with our own scripts for the search, the relaxations and the size correction", "known_error": "As it's run here, against 33 measured levels of 4d and 5d metals on a site (21 in Si or Ge), this method was 0.12 eV off on average, or 10% of the gap (32% at worst), and mostly too high, where guessing mid-gap is 26% off. Any that it didn't find in the gap (6) count as at its edge. That passed our mark. The tests of the method as it's run here weren't blind: the calculation, and our rules for which values count, were refined after results on those cases had been seen, though nothing was fitted to them."}, "values": {"stable_charges": null, "transition_levels": null}}, "DD-RSH-CAM": {"method": {"name": "DD-RSH-CAM supercell at one k-point, with the atoms relaxed from where r²SCAN left them after a search in PBEsol, and also from where the other hybrid did, and corrected for its size", "program": "Our DFT code, after the semilocal runs in VASP 6.6.1, with our own scripts for the search, the relaxations and the size correction", "known_error": "As it's run here, against 31 measured levels of 4d and 5d metals on a site (21 in Si or Ge), this method was 0.17 eV off on average, or 13% of the gap (32% at worst), and mostly too high, where guessing mid-gap is 25% off. Any that it didn't find in the gap (6) count as at its edge. That passed our mark. It gave no value for 2 more. The tests of the method as it's run here weren't blind: the calculation, and our rules for which values count, were refined after results on those cases had been seen, though nothing was fitted to them."}, "values": {"stable_charges": null, "transition_levels": null}}}, "explaining_quantities": {"about": "These are for the first supercell, and the charges that came out stable, except those whose energy is only an estimate. Each functional relaxes from the last one's structure, and stops once it's predicted to gain under 8 meV more (16 in r²SCAN, after its first step), so distances may be a few hundredths of an Å off its own minimum, or still the last one's. One k-point can split bonds that should be equal, by as much as 6% for a soft centre in a narrow gap, and so a splitting of that size doesn't show a real distortion. A guest's move off its site may be false too. Orbitals are Kohn–Sham ones at the supercell's one k-point, which misses the band edges, and count from that functional's own valence-band top with no correction for the cell's charge, so they aren't transition levels. The nearest atoms needn't all be bonded.", "host_band_edges_on_r²SCAN's_structure_with_the_mean_potentials_aligned": {"r²SCAN": {"valence_band_top_eV": 0.0, "conduction_band_bottom_eV": 5.25}, "HSE06": {"valence_band_top_eV": -0.68, "conduction_band_bottom_eV": 5.68}}, "r²SCAN": {"moments_and_shares": "within VASP's atomic spheres", "nearest_atoms_of_the_replaced_atom_Å": {"O": [2.05, 2.05, 2.05, 2.05, 2.39, 2.39, 2.39, 2.39]}, "by_charge": {"+4": {"is_settled": false, "nearest_atoms_Å": {"O": [1.79, 1.79, 1.8, 1.8, 1.98, 1.99, 3.03, 3.03]}, "guest_off_its_site_Å": 0.46, "largest_move_of_a_host_atom_Å": 0.54, "the_cell's_moment_μB": 0, "highest_filled_orbital": {"eV": 0.01, "percent_on_the_guest": 1}, "lowest_empty_orbital": {"eV": 0.79, "percent_on_the_guest": 46}}, "+3": {"is_settled": false, "nearest_atoms_Å": {"O": [1.81, 1.81, 1.82, 1.82, 2.07, 2.07, 2.96, 2.96]}, "guest_off_its_site_Å": 0.39, "largest_move_of_a_host_atom_Å": 0.47, "the_cell's_moment_μB": 1, "moment_on_the_guest_μB": 0.66, "highest_filled_orbital": {"eV": 0.29, "percent_on_the_guest": 35}, "lowest_empty_orbital": {"eV": 0.82, "percent_on_the_guest": 48}}, "+2": {"is_settled": false, "no_atom_moved_in_this_functional": true, "nearest_atoms_Å": {"O": [1.83, 1.83, 1.85, 1.85, 2.17, 2.18, 2.92, 2.93]}, "guest_off_its_site_Å": 0.27, "largest_move_of_a_host_atom_Å": 0.38, "the_cell's_moment_μB": 2, "moment_on_the_guest_μB": 1.29, "highest_filled_orbital": {"eV": 0.44, "percent_on_the_guest": 43}, "lowest_empty_orbital": {"eV": 1.47, "percent_on_the_guest": 55}}, "+1": {"is_settled": false, "nearest_atoms_Å": {"O": [1.92, 1.92, 1.97, 1.97, 2.0, 2.01, 3.01]}, "guest_off_its_site_Å": 0.44, "largest_move_of_a_host_atom_Å": 0.37, "the_cell's_moment_μB": 3, "moment_on_the_guest_μB": 2.17, "highest_filled_orbital": {"eV": 0.48, "percent_on_the_guest": 42}, "lowest_empty_orbital": {"eV": 2.07, "percent_on_the_guest": 73}}, "0": {"is_settled": false, "nearest_atoms_Å": {"O": [1.92, 1.92, 2.04, 2.05, 2.12, 2.12, 2.99, 3.01]}, "guest_off_its_site_Å": 0.35, "largest_move_of_a_host_atom_Å": 0.4, "the_cell's_moment_μB": 2, "moment_on_the_guest_μB": 1.58, "highest_filled_orbital": {"eV": 1.71, "percent_on_the_guest": 77}, "lowest_empty_orbital": {"eV": 2.6, "percent_on_the_guest": 77}}, "-1": {"is_settled": false, "nearest_atoms_Å": {"O": [2.04, 2.05, 2.1, 2.1, 2.15, 2.15, 2.89, 2.9]}, "guest_off_its_site_Å": 0.32, "largest_move_of_a_host_atom_Å": 0.32, "the_cell's_moment_μB": 1, "moment_on_the_guest_μB": 0.86, "highest_filled_orbital": {"eV": 2.3, "percent_on_the_guest": 81}, "lowest_empty_orbital": {"eV": 3.78, "percent_on_the_guest": 81}}, "-4": {"is_settled": false, "nearest_atoms_Å": {"O": [2.05, 2.05, 2.1, 2.1], "Hf": [2.74, 2.75, 2.82, 2.83]}, "guest_off_its_site_Å": 1.27, "largest_move_of_a_host_atom_Å": 0.41, "the_cell's_moment_μB": 0, "highest_filled_orbital": {"eV": 2.31, "percent_on_the_guest": 78}, "lowest_empty_orbital": {"eV": 4.99, "percent_on_the_guest": 26}}}}, "HSE06": {"moments_and_shares": "Hirshfeld's and Voronoi's, in our DFT code", "nearest_atoms_of_the_replaced_atom_Å": {"O": [2.06, 2.06, 2.06, 2.07, 2.38, 2.38, 2.38, 2.38]}, "by_charge": {"+4": {"is_settled": false, "nearest_atoms_Å": {"O": [1.77, 1.77, 1.99, 1.99, 2.97, 2.97]}, "guest_off_its_site_Å": 0.43, "largest_move_of_a_host_atom_Å": 0.58, "the_cell's_moment_μB": 0, "highest_filled_orbital": {"eV": 0.02, "percent_on_the_guest": 0}, "lowest_empty_orbital": {"eV": 1.57, "percent_on_the_guest": 40}}, "+3": {"is_settled": false, "nearest_atoms_Å": {"O": [1.74, 1.74, 1.76, 1.76, 2.22, 2.23, 2.88, 2.88]}, "guest_off_its_site_Å": 0.24, "largest_move_of_a_host_atom_Å": 0.44, "the_cell's_moment_μB": 1, "moment_on_the_guest_μB": 0.59, "highest_filled_orbital": {"eV": 0.04, "percent_on_the_guest": 0}, "lowest_empty_orbital": {"eV": 1.84, "percent_on_the_guest": 41}}, "+2": {"is_settled": false, "nearest_atoms_Å": {"O": [1.8, 1.8, 1.82, 1.83, 2.16, 2.17, 2.9, 2.9]}, "guest_off_its_site_Å": 0.26, "largest_move_of_a_host_atom_Å": 0.4, "the_cell's_moment_μB": 2, "moment_on_the_guest_μB": 1.27, "highest_filled_orbital": {"eV": 0.32, "percent_on_the_guest": 30}, "lowest_empty_orbital": {"eV": 2.66, "percent_on_the_guest": 56}}, "+1": {"is_settled": false, "nearest_atoms_Å": {"O": [1.9, 1.9, 1.95, 1.96, 1.97, 1.98, 3.01, 3.01]}, "guest_off_its_site_Å": 0.45, "largest_move_of_a_host_atom_Å": 0.38, "the_cell's_moment_μB": 3, "moment_on_the_guest_μB": 2.13, "highest_filled_orbital": {"eV": 0.41, "percent_on_the_guest": 29}, "lowest_empty_orbital": {"eV": 3.32, "percent_on_the_guest": 65}}, "0": {"is_settled": false, "nearest_atoms_Å": {"O": [1.91, 1.91, 2.03, 2.03, 2.09, 2.09, 2.98, 2.99]}, "guest_off_its_site_Å": 0.34, "largest_move_of_a_host_atom_Å": 0.4, "the_cell's_moment_μB": 2, "moment_on_the_guest_μB": 1.53, "highest_filled_orbital": {"eV": 1.4, "percent_on_the_guest": 65}, "lowest_empty_orbital": {"eV": 4.0, "percent_on_the_guest": 67}}, "-1": {"is_settled": false, "nearest_atoms_Å": {"O": [2.03, 2.03, 2.09, 2.09, 2.11, 2.12, 2.88, 2.88]}, "guest_off_its_site_Å": 0.32, "largest_move_of_a_host_atom_Å": 0.32, "the_cell's_moment_μB": 1, "moment_on_the_guest_μB": 0.83, "highest_filled_orbital": {"eV": 2.03, "percent_on_the_guest": 69}, "lowest_empty_orbital": {"eV": 5.34, "percent_on_the_guest": 71}}, "-4": {"is_settled": false, "nearest_atoms_Å": {"O": [2.04, 2.05, 2.08, 2.08], "Hf": [2.72, 2.72, 2.81, 2.81]}, "guest_off_its_site_Å": 1.3, "largest_move_of_a_host_atom_Å": 0.42, "the_cell's_moment_μB": 0, "highest_filled_orbital": {"eV": 2.44, "percent_on_the_guest": 64}, "lowest_empty_orbital": {"eV": 6.08, "percent_on_the_guest": 19}}}}, "DD-RSH-CAM": {"moments_and_shares": "Hirshfeld's and Voronoi's, in our DFT code", "nearest_atoms_of_the_replaced_atom_Å": {"O": [2.06, 2.06, 2.06, 2.06, 2.38, 2.38, 2.38, 2.39]}, "by_charge": {"+4": {"is_settled": false, "nearest_atoms_Å": {"O": [1.71, 1.71, 1.75, 1.77, 2.12, 2.15, 2.9, 2.9]}, "guest_off_its_site_Å": 0.36, "largest_move_of_a_host_atom_Å": 0.51, "the_cell's_moment_μB": 0, "moment_on_the_guest_μB": 0.09, "highest_filled_orbital": {"eV": 0.08, "percent_on_the_guest": 0}, "lowest_empty_orbital": {"eV": 2.78, "percent_on_the_guest": 44}}, "+3": {"is_settled": false, "nearest_atoms_Å": {"O": [1.85, 1.86, 1.88, 1.89, 1.95, 1.96, 3.03, 3.05]}, "guest_off_its_site_Å": 0.66, "the_cell's_moment_μB": 1, "moment_on_the_guest_μB": 1.99, "highest_filled_orbital": {"eV": -0.03, "percent_on_the_guest": 10}, "lowest_empty_orbital": {"eV": 3.64, "percent_on_the_guest": 7}}, "+2": {"is_settled": false, "nearest_atoms_Å": {"O": [1.8, 1.8, 1.81, 1.81, 2.17, 2.18, 2.91, 2.92]}, "guest_off_its_site_Å": 0.26, "largest_move_of_a_host_atom_Å": 0.41, "the_cell's_moment_μB": 2, "moment_on_the_guest_μB": 1.37, "highest_filled_orbital": {"eV": 0.04, "percent_on_the_guest": 23}, "lowest_empty_orbital": {"eV": 3.78, "percent_on_the_guest": 58}}, "+1": {"is_settled": false, "nearest_atoms_Å": {"O": [1.9, 1.9, 1.95, 1.95, 1.97, 1.98]}, "guest_off_its_site_Å": 0.45, "largest_move_of_a_host_atom_Å": 0.38, "the_cell's_moment_μB": 3, "moment_on_the_guest_μB": 2.25, "highest_filled_orbital": {"eV": 0.13, "percent_on_the_guest": 18}, "lowest_empty_orbital": {"eV": 4.47, "percent_on_the_guest": 67}}, "0": {"is_settled": false, "nearest_atoms_Å": {"O": [1.91, 1.91, 2.03, 2.03, 2.08, 2.09, 3.0, 3.01]}, "guest_off_its_site_Å": 0.35, "largest_move_of_a_host_atom_Å": 0.41, "the_cell's_moment_μB": 2, "moment_on_the_guest_μB": 1.6, "highest_filled_orbital": {"eV": 1.16, "percent_on_the_guest": 62}, "lowest_empty_orbital": {"eV": 5.19, "percent_on_the_guest": 68}}, "-1": {"is_settled": false, "nearest_atoms_Å": {"O": [2.03, 2.03, 2.09, 2.09, 2.11, 2.11, 2.89, 2.89]}, "guest_off_its_site_Å": 0.32, "largest_move_of_a_host_atom_Å": 0.32, "the_cell's_moment_μB": 1, "moment_on_the_guest_μB": 0.86, "highest_filled_orbital": {"eV": 1.8, "percent_on_the_guest": 67}, "lowest_empty_orbital": {"eV": 6.62, "percent_on_the_guest": 71}}, "-2": {"is_settled": false, "nearest_atoms_Å": {"O": [2.09, 2.14, 2.14, 2.19, 2.36, 2.56, 2.69, 2.75]}, "guest_off_its_site_Å": 0.19, "largest_move_of_a_host_atom_Å": 0.41, "the_cell's_moment_μB": 2, "highest_filled_orbital": {"eV": 2.58, "percent_on_the_guest": 78}, "lowest_empty_orbital": {"eV": 6.98, "percent_on_the_guest": 52}}, "-4": {"is_settled": false, "nearest_atoms_Å": {"O": [2.05, 2.05, 2.08, 2.08], "Hf": [2.72, 2.73, 2.82, 2.82]}, "guest_off_its_site_Å": 1.29, "largest_move_of_a_host_atom_Å": 0.41, "the_cell's_moment_μB": 0, "highest_filled_orbital": {"eV": 2.83, "percent_on_the_guest": 64}, "lowest_empty_orbital": {"eV": 7.13, "percent_on_the_guest": 17}}}}}, "structure": {"host": {"relaxed_in": "r²SCAN", "relaxed_by": "our DFT code", "origin_choice": 2, "cell": {"a": 3.576, "c": 5.202}, "sites": [["Hf", "2a", 0.75, 0.25, 0.75], ["O", "4d", 0.25, 0.25, 0.0538]], "starting_structure": "a calculated one from the Materials Project"}, "defect_in_r²SCAN": {"supercell_vectors_Å": [[3.576, 7.153, -5.202], [3.576, 7.153, 5.202], [7.153, -3.576, -5.202]], "the_16_nearest_atoms_from_the_guest_by_charge_Å": {"+4, not settled": [["O", -1.33, 0.0, -1.19], ["O", 1.35, 0.01, -1.18], ["O", -0.11, -1.74, 0.43], ["O", 0.1, 1.75, 0.44], ["O", 1.41, -0.04, 1.4], ["O", -1.42, 0.04, 1.39], ["O", 0.01, 2.14, -2.15], ["O", -0.01, -2.13, -2.15], ["Hf", 1.78, 1.89, 2.17], ["Hf", -1.78, -1.9, 2.16], ["O", -0.01, -1.63, 3.13], ["Hf", 1.9, -1.8, 2.37], ["Hf", -1.9, 1.8, 2.37], ["O", 0.01, 1.64, 3.14], ["Hf", -0.02, 3.68, -0.58], ["Hf", 0.02, -3.68, -0.58]], "+3, not settled": [["O", -0.1, -1.72, 0.54], ["O", 0.09, 1.72, 0.55], ["O", 1.43, 0.12, -1.12], ["O", -1.42, -0.1, -1.13], ["O", 1.5, -0.03, 1.42], ["O", -1.51, 0.03, 1.42], ["O", 0.03, -2.12, -2.06], ["O", -0.03, 2.13, -2.06], ["Hf", -1.77, -1.9, 2.21], ["Hf", 1.77, 1.89, 2.21], ["Hf", -1.89, 1.79, 2.41], ["Hf", 1.89, -1.79, 2.42], ["O", -0.01, -1.69, 3.24], ["O", 0.01, 1.69, 3.24], ["Hf", -3.67, -0.08, -0.41], ["Hf", 3.68, 0.08, -0.41]], "+2, not settled": [["O", 0.06, 1.71, 0.66], ["O", -0.07, -1.71, 0.66], ["O", 1.45, -0.01, -1.14], ["O", -1.45, 0.02, -1.14], ["O", 1.68, -0.03, 1.37], ["O", -1.7, 0.03, 1.37], ["O", -0.02, -2.14, -1.99], ["O", 0.02, 2.15, -1.99], ["Hf", -1.78, -1.82, 2.33], ["Hf", 1.78, 1.82, 2.33], ["Hf", 1.89, -1.8, 2.43], ["Hf", -1.89, 1.8, 2.43], ["Hf", -3.6, -0.03, -0.27], ["Hf", 3.6, 0.03, -0.27], ["Hf", -0.01, -3.64, -0.39], ["Hf", 0.01, 3.64, -0.39]], "+1, not settled": [["O", 0.13, 1.86, 0.46], ["O", -0.14, -1.86, 0.45], ["O", 1.53, 0.07, -1.24], ["O", -1.53, -0.07, -1.25], ["O", 1.48, -0.01, 1.35], ["O", -1.49, 0.0, 1.35], ["O", -0.03, 2.13, -2.13], ["O", 0.03, -2.13, -2.13], ["Hf", 1.75, 1.96, 2.08], ["Hf", -1.75, -1.96, 2.07], ["Hf", -1.88, 1.79, 2.33], ["Hf", 1.88, -1.79, 2.34], ["Hf", -3.56, -0.08, -0.5], ["O", -0.02, -1.71, 3.17], ["O", 0.02, 1.71, 3.17], ["Hf", 3.57, 0.08, -0.5]], "0, not settled": [["O", -0.08, -1.85, 0.51], ["O", 0.06, 1.85, 0.52], ["O", -1.57, -0.01, -1.31], ["O", 1.57, 0.01, -1.31], ["O", 1.71, -0.02, 1.25], ["O", -1.72, 0.01, 1.25], ["O", 0.05, 2.15, -2.09], ["O", -0.04, -2.15, -2.1], ["Hf", -1.77, -1.85, 2.21], ["Hf", 1.78, 1.84, 2.22], ["Hf", -3.45, -0.01, -0.4], ["Hf", -1.88, 1.8, 2.31], ["Hf", 3.46, 0.0, -0.4], ["Hf", 1.89, -1.8, 2.31], ["O", 0.03, -1.61, 3.14], ["O", -0.02, 1.62, 3.15]], "-1, not settled": [["O", -0.05, 1.92, 0.7], ["O", 0.05, -1.92, 0.7], ["O", 1.62, -0.01, -1.35], ["O", -1.62, 0.01, -1.35], ["O", 1.74, 0.01, 1.25], ["O", -1.74, -0.01, 1.25], ["O", -0.04, -2.09, -2.0], ["O", 0.04, 2.1, -2.0], ["Hf", -1.76, -1.8, 2.29], ["Hf", 1.76, 1.8, 2.29], ["Hf", -1.83, 1.8, 2.27], ["Hf", 1.83, -1.8, 2.27], ["Hf", -3.43, 0.01, -0.4], ["Hf", 3.43, -0.01, -0.4], ["Hf", 0.07, 3.59, -0.42], ["Hf", -0.07, -3.59, -0.42]], "-4, not settled": [["O", 0.1, -2.05, -0.05], ["O", -0.1, 2.05, -0.01], ["O", 2.08, 0.0, 0.23], ["O", -2.08, 0.0, 0.25], ["Hf", -1.61, -1.74, 1.37], ["Hf", 1.63, 1.72, 1.38], ["Hf", 1.76, -1.74, 1.37], ["Hf", -1.72, 1.73, 1.42], ["O", 1.88, 0.01, -2.56], ["O", -1.9, -0.07, -2.54], ["O", -0.02, 1.87, 2.57], ["O", 0.06, -1.92, 2.54], ["O", -1.73, -0.02, 2.86], ["O", 1.76, -0.01, 2.85], ["O", -0.04, 1.98, -2.86], ["O", 0.05, -2.03, -2.89]]}}}, "notes": {"on all the methods": ["Charges from +4 to −4 were calculated, in a supercell of 60 atoms whose images lie 9.5 Å apart. There, at one mean-value k-point, away from Γ, VASP relaxed 43 defect structures with PBEsol, and then, with r²SCAN, the best at each charge that the defect held. A relaxation stops, often at its first step in the second functional, once it is predicted to gain under 4 meV more in the first or 8 meV in the second (16 after its first step), and that gain is counted. One that runs out of steps may have up to 50 meV left. The size correction (after Kumagai and Oba) uses a static permittivity of 17 to 175 by axis.", "No charge more positive than +4 was calculated, though it may reach one, so a level may be missing, and the formation energy too high.", "Only the nearest neighbours are listed, so longer bonds may be left out.", "Every value leaves out spin–orbit coupling, which in r²SCAN hardly changes the host's gap.", "The host was relaxed with its symmetry kept. On a coarser k-mesh that both codes took, VASP's gap with the supercell's PAW files differs from our DFT code's in HSE06 by −0.059 eV (−0.9%), and in DD-RSH-CAM by −0.156 eV (−2.1%). The conduction-band bottom is set by our DFT code's gap, so depths below it from VASP's cells would change by as much against VASP's own.", "DD-RSH-CAM's share of exact exchange comes from the electronic permittivity in r²SCAN, and wasn't made self-consistent. Fitted to the screening in the random-phase approximation on r²SCAN's bands, its inverse range is 1.53 Å⁻¹.", "The search can miss a lower structure. In the quickest 59 settled defects of a random sample, twelve further random starting structures at each charge that they held lowered the least energy at some Fermi level by over 0.1 eV in 8, in r²SCAN's first supercell, and by up to 1.3 eV (26% of that gap). This record's search had no such random structures.", "To scale any error here, 0.1 eV is 1.6% of this crystal's gap in HSE06. The tests and other runs of ours that the methods' notes cite mostly used earlier builds of the programs."], "on r²SCAN": ["The band edges are HSE06's, by our DFT code, 6.4 eV apart, with the top placed by VASP. Aligned by the mean electrostatic potential, HSE06's valence-band top lies 0.68 eV below r²SCAN's, and its conduction-band bottom 0.43 eV above r²SCAN's, whose gap is 5.25 eV with the supercell's settings. Unless it is said below, a deep level stays put while those edges move, so its depth changes by that edge's shift.", "The defect's levels aren't settled, since at a charge of −4 a rearrangement reached the far half of the cell. Started from the same rearrangement, the perfect supercell gains nothing that matters in PBEsol, so the rearrangement is the defect's own, and reaches too far for this cell.", "The study goes on without counting those runs of the defect, so none of the numbers below is settled. It takes more than one electron at once (negative U), and there the charge −2 lies 0.21 eV higher and −3 lies 0.28 eV higher.", "At a charge of −1, with one unpaired electron and 85% of the atoms' spin on one Ru, it has 6 O at 2.04 to 2.15 Å, where Hf had 8 O at 2.06 to 2.39 Å (of which 2 O are now 2.90 Å away), and lies 0.3 Å off the site. At a charge of 0, with two unpaired electrons and 80% of the atoms' spin on one Ru, it has 6 O at 1.92 to 2.12 Å, where Hf had 8 O at 2.06 to 2.39 Å (of which 2 O are now 3.00 Å away), and lies 0.3 Å off the site. At a charge of −4, it has 4 O at 2.05 to 2.10 Å, where Hf had 8 O at 2.06 to 2.39 Å (of which 4 O are now 3.18 to 3.53 Å away), and lies 1.3 Å off the site. At a charge of +1, with three unpaired electrons and 75% of the atoms' spin on one Ru, it has 6 O at 1.92 to 2.01 Å, where Hf had 8 O at 2.06 to 2.39 Å (of which 2 O are now 3.01 Å away), and lies 0.4 Å off the site. At a charge of +2, with two unpaired electrons and 69% of the atoms' spin on one Ru, it has 6 O at 1.83 to 2.18 Å, where Hf had 8 O at 2.06 to 2.39 Å (of which 2 O are now 2.92 Å away), and lies 0.3 Å off the site.", "Where the energy is below zero, the defect would form until it had moved the Fermi level.", "At a charge of 0 the defect can capture an electron from the conduction-band bottom, which frees 3.26 eV. Its luminescence isn't settled, since its levels aren't, so these numbers are only for information. Of that relaxation, 0.44 eV is the correction for the cell's size, mostly for the ions' polarisation beyond it. The motion and its forces are only those within the cell. By the forces that set off that motion, the phonons' mean energy is 63 meV, and so the Huang–Rhys factor is 16. That makes the band 0.59 eV wide at half its height in the cold, and 0.65 eV at 300 K. The two states' parabolas cross 1.2 eV up, which is the classical barrier to capture without light. Any error in HSE06's gap passes into these energies.", "At a charge of −4 at least one starting structure didn't settle, or moved atoms too far out for this cell, and is left out. Where Ru has a partly filled d or f shell, its levels are less sure, since r²SCAN misplaces such a shell. The search stops at a charge of −4, though the defect may have room for more electrons. So a level may be missing, and the formation energy too high where the Fermi level is high.", "These further numbers aren't settled. Another state at a charge of −4 isn't counted, since a rearrangement reached the far half of the cell. If it is counted, then by r²SCAN's own states, at +4, +3, +2, +1, 0, −1, −2, −3 and −4, (−1/−4) lies 2.43 eV below the conduction-band bottom.", "The chemical potentials rest on energies at 0 K in r²SCAN, by our DFT code, of the elements, the host and any competing phases, each relaxed within its symmetry and searched for lower magnetic states in small cells. Those phases were picked from lists of known and predicted crystals by earlier calculations and learned potentials' estimates, so one may have been missed. Unmeasured cells that seem to be only the host with a little of the guest weren't counted.", "The formation energy depends only on the difference between the two chemical potentials, and other pairs may give the same."], "on HSE06": ["The defect's levels aren't settled, since at a charge of −4 a rearrangement reached the far half of the cell. Started from the same rearrangement, the perfect supercell gains nothing that matters in PBEsol, so the rearrangement is the defect's own, and reaches too far for this cell. The study goes on without counting those runs of the defect, so none of the numbers below is settled.", "Our DFT code then relaxed the perfect cell and 13 of the defect's structures in HSE06, on the same lattice. The perfect cell's atoms moved by up to 0.02 Å, which gained 0.04 eV, and the defect's structures were given the same moves beforehand. The valence-band top and the gap of 6.33 eV are HSE06's by our DFT code for the crystal's own cell, whose atoms were relaxed likewise, but on a k-mesh and with its symmetry kept. That narrowed the gap by 0.03 eV.", "At each structure's end our DFT code searched for a lower electronic state, with the net spin free. The atoms were held in that search, so it can miss a state that is lower only once they have moved. For the states that count it found none more than 0.03 eV lower.", "At a charge of +4 the defect was also relaxed from the structure and spin that it has in DD-RSH-CAM, which gave no clearly lower state that it holds tightly. At a charge of +3 the defect was also relaxed from the structure and spin that it has in DD-RSH-CAM, which gave no clearly lower state that it holds tightly.", "It takes more than one electron at once (negative U), and there the charge −2 lies 0.13 eV higher and −3 lies 0.25 eV higher.", "At a charge of −1, with one unpaired electron and 82% of the atoms' spin on one Ru, it has 6 O at 2.03 to 2.12 Å, where Hf had 8 O at 2.07 to 2.38 Å (of which 2 O are now 2.88 Å away), and lies 0.3 Å off the site. At a charge of 0, with two unpaired electrons and 77% of the atoms' spin on one Ru, it has 6 O at 1.91 to 2.09 Å, where Hf had 8 O at 2.07 to 2.38 Å (of which 2 O are now 2.99 Å away), and lies 0.3 Å off the site. At a charge of +1, with three unpaired electrons and 71% of the atoms' spin on one Ru, it has 6 O at 1.90 to 1.98 Å, where Hf had 8 O at 2.07 to 2.38 Å (of which 2 O are now 3.01 Å away), and lies 0.4 Å off the site. At a charge of +2, with two unpaired electrons and 63% of the atoms' spin on one Ru, it has 6 O at 1.80 to 2.17 Å, where Hf had 8 O at 2.07 to 2.38 Å (of which 2 O are now 2.90 Å away), and lies 0.3 Å off the site.", "The defect's own relaxation in HSE06 gained 0.20 eV at +4, 0.30 eV at +3, 0.08 eV at +2, 0.05 eV at +1, 0.05 eV at 0, 0.03 eV at −1, 0.03 eV at −2, 0.03 eV at −3 and 0.04 eV at −4.", "At a charge of 0 the defect can capture an electron from the conduction-band bottom, which frees 3.31 eV. Its luminescence isn't settled, since its levels aren't, so these numbers are only for information. The atoms then move, by 3.9 amu^½ Å in mass-weighted distance, and give 1.10 eV to phonons, so the emission peaks at 2.21 eV. Of that relaxation, 0.46 eV is the correction for the cell's size, mostly for the ions' polarisation beyond it. The motion and its forces are only those within the cell. By the forces that set off that motion, the phonons' mean energy is 70 meV, and so the Huang–Rhys factor is 16. That makes the band 0.66 eV wide at half its height in the cold, and 0.70 eV at 300 K. The two states' parabolas cross 1.1 eV up, which is the classical barrier to capture without light. Any error in HSE06's gap passes into these energies.", "At a charge of −4 at least one starting structure didn't settle, or moved atoms too far out for this cell, and is left out. Where Ru has a partly filled d or f shell, its levels are less sure, since its starting structures and spins come from semilocal functionals, and a hybrid too can misplace such a shell. The search stops at a charge of −4, though the defect may have room for more electrons. So a level may be missing where the Fermi level is high.", "These further numbers aren't settled. Another state at a charge of −4 isn't counted, since a rearrangement reached the far half of the cell before the hybrid's own relaxation. If it is counted, then by HSE06's own states, at +4, +3, +2, +1, 0, −1, −2, −3 and −4, (−1/−4) lies 2.27 eV below the conduction-band bottom."], "on DD-RSH-CAM": ["The defect's levels aren't settled, since at a charge of −4 a rearrangement reached the far half of the cell. Started from the same rearrangement, the perfect supercell gains nothing that matters in PBEsol, so the rearrangement is the defect's own, and reaches too far for this cell. The study goes on without counting those runs of the defect, so none of the numbers below is settled.", "Our DFT code then relaxed the perfect cell and 13 of the defect's structures in DD-RSH-CAM, on the same lattice. The perfect cell's atoms moved by up to 0.02 Å, which gained 0.02 eV, and the defect's structures were given the same moves beforehand. The valence-band top and the gap of 7.35 eV are DD-RSH-CAM's by our DFT code for the crystal's own cell, whose atoms were relaxed likewise, but on a k-mesh and with its symmetry kept. That narrowed the gap by 0.01 eV. DD-RSH-CAM's share of exact exchange falls from 100% at short range to 21% at long range, which is the inverse of the crystal's electronic permittivity, and is half way between at 0.3 Å. Where a band edge is made of d levels whose shell isn't full, DD-RSH-CAM's gap can be far too wide: by 1 to 3 eV in the monoxides from MnO to NiO (Liu et al., 2020, J. Phys.: Condens. Matter 32, 015502). In our tests it is 0.7 eV too wide in TiO₂, whose shell is empty, and in LiCoO₂, whose cobalt has no moment, it is 6.5 eV where HSE06 gives 4.2.", "At each structure's end our DFT code searched for a lower electronic state, with the net spin free. The atoms were held in that search, so it can miss a state that is lower only once they have moved. At a charge of +4 the state that counts is that search's, with opposed moments and no net spin, and lies 0.24 eV below the state with no net spin from which the search began, which is part of its gain on relaxing.", "At a charge of +4 the defect was also relaxed from the structure and spin that it has in HSE06, which gave no clearly lower state that it holds tightly. At a charge of +3 the defect was also relaxed from the structure and spin that it has in HSE06, which gave no clearly lower state that it holds tightly.", "It takes more than one electron at once (negative U), and there the charge −3 lies 0.19 eV higher.", "That puts (+4/+3) 5.29 eV, (+3/+2) 5.14 eV, (+2/+1) 4.84 eV, (+1/0) 3.88 eV, (0/−1) 3.26 eV and (−1/−4) 2.34 eV below HSE06's conduction-band bottom.", "At a charge of −2, with two unpaired electrons and 86% of the atoms' spin on one Ru, it has 6 O at 2.09 to 2.56 Å, where Hf had 8 O at 2.07 to 2.38 Å (of which 2 O are now 2.69 to 2.75 Å away). At a charge of −1, with one unpaired electron and 84% of the atoms' spin on one Ru, it has 6 O at 2.03 to 2.11 Å, where Hf had 8 O at 2.07 to 2.38 Å (of which 2 O are now 2.89 Å away), and lies 0.3 Å off the site. At a charge of 0, with two unpaired electrons and 79% of the atoms' spin on one Ru, it has 6 O at 1.91 to 2.09 Å, where Hf had 8 O at 2.07 to 2.38 Å (of which 2 O are now 3.00 Å away), and lies 0.4 Å off the site. At a charge of −4, it has 4 O at 2.05 to 2.08 Å, where Hf had 8 O at 2.07 to 2.38 Å (of which 4 O are now 3.22 to 3.55 Å away), and lies 1.3 Å off the site.", "The defect's own relaxation in DD-RSH-CAM gained 0.66 eV at +4, 0.55 eV at +3, 0.14 eV at +2, 0.08 eV at +1, 0.06 eV at 0, 0.03 eV at −1, 0.03 eV at −2, 0.03 eV at −3 and 0.04 eV at −4.", "At a charge of 0 the defect can capture an electron from the conduction-band bottom, which frees 3.81 eV. Its luminescence isn't settled, since its levels aren't, so these numbers are only for information. The atoms then move, by 4.0 amu^½ Å in mass-weighted distance, and give 1.11 eV to phonons, so the emission peaks at 2.70 eV. Of that relaxation, 0.46 eV is the correction for the cell's size, mostly for the ions' polarisation beyond it. The motion and its forces are only those within the cell. By the forces that set off that motion, the phonons' mean energy is 69 meV, and so the Huang–Rhys factor is 16. That makes the band 0.65 eV wide at half its height in the cold, and 0.70 eV at 300 K. The two states' parabolas cross 1.6 eV up, which is the classical barrier to capture without light. Any error in DD-RSH-CAM's gap passes into these energies.", "At a charge of −4 at least one starting structure didn't settle, or moved atoms too far out for this cell, and is left out. Where Ru has a partly filled d or f shell, its levels are less sure, since its starting structures and spins come from semilocal functionals, and a hybrid too can misplace such a shell. The search stops at a charge of −4, though the defect may have room for more electrons. So a level may be missing where the Fermi level is high.", "These further numbers aren't settled. Another state at a charge of −4 isn't counted, since a rearrangement reached the far half of the cell before the hybrid's own relaxation. If it is counted, then by DD-RSH-CAM's own states, at +4, +3, +2, +1, 0, −1, −2, −3 and −4, (−2/−4) lies 2.51 eV below the conduction-band bottom."]}, "run_times": ["HSE06 single point, with a search for lower states, in our DFT code, 2 runs (60 atoms): 285 to 759 s each on 8 vCPUs (AMD EPYC, Intel Xeon).", "HSE06 relaxation, with a search for lower states, in our DFT code, 15 runs (60 atoms): 189 to 3,649 s each on 8 vCPUs (AMD EPYC, Intel Xeon).", "HSE06 band edges of the host in our DFT code (6 atoms): 10 s on 16 vCPUs (AMD EPYC).", "HSE06 relaxation of the host's own cell in our DFT code (6 atoms): 26 s on 8 vCPUs (Intel Xeon).", "HSE06 band edges of the host in our DFT code (6 atoms): 33 s on 8 vCPUs (Intel Xeon).", "DD-RSH-CAM single point, with a search for lower states, in our DFT code, 2 runs (60 atoms): 470 to 786 s each on 8 vCPUs (AMD EPYC, Intel Xeon).", "DD-RSH-CAM relaxation, with a search for lower states, in our DFT code, 15 runs (60 atoms): 292 to 6,482 s each on 8 vCPUs (AMD EPYC, Intel Xeon).", "DD-RSH-CAM band edges of the host in our DFT code (6 atoms): 11 s on 16 vCPUs (AMD EPYC).", "DD-RSH-CAM relaxation of the host's own cell in our DFT code (6 atoms): 35 s on 8 vCPUs (AMD EPYC).", "DD-RSH-CAM band edges of the host in our DFT code (6 atoms): 24 s on 8 vCPUs (AMD EPYC)."]}